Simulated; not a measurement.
{"formula": "BiAlO3", "space_group": "C2/c", "property": "spin–orbit splittings at the band edges", "method": {"name": "r²SCAN with spin–orbit coupling", "program": "dft", "known_error": "In our tests on 11 semiconductors with no atom heavier than tellurium, r²SCAN's split-off energies were typically 5% under the measured ones (in Carrier and Wei, arXiv:cond-mat/0403409), while its gaps are usually too narrow, and its spin splittings have had only one test against measurement (Sakano et al., arXiv:1205.3005)."}, "notes": ["The bands, and so the gap, were made self-consistent with spin–orbit coupling, with no atom moved.", "The crystal has an inversion, which with time reversal keeps every level twofold, so no band's spins are split.", "Coordinates of k are in the reciprocal axes of the conventional cell.", "The remaining notes are on the crystal's structure and ground state.", "With spin–orbit coupling a gap in r²SCAN is usually too narrow, so it needn't be nearer the real one than the gap without."], "caution": "The crystal's structure or ground state is in some doubt; see the notes after the results.", "structure": {"cell": {"a": 9.248, "b": 5.395, "c": 9.315, "beta": 108.83}, "sites": [["Bi", "8f", 0.132, 0.2108, 0.6316], ["Al", "4c", 0.25, 0.25, 0], ["Al", "4e", 0, 0.2484, 0.25], ["O", "8f", 0.096, 0.2114, 0.0964], ["O", "8f", 0.1396, 0.0214, 0.8518], ["O", "8f", 0.1453, 0.478, 0.3658]], "relaxed_in": "r²SCAN", "starting_structure": "a calculated one from the Alexandria database"}, "values": {"r²SCAN_gap_without_the_coupling_eV": 2.82, "r²SCAN_gap_with_the_coupling_eV": 2.42, "valence_top_at": "near k = (1, 0.19, 0)", "conduction_bottom_at": "zone-boundary point k = (1, 0, 0)", "valence_spin_splitting_meV": 0, "valence_spin_splitting_coefficient_α_eV_Å": 0, "conduction_spin_splitting_meV": 0, "conduction_spin_splitting_coefficient_α_eV_Å": 0}, "ground_state": {"method": "r²SCAN", "program": "dft", "energy_above_hull_meV_per_atom": 67, "magnetic_order": "none"}, "notes_on_the_results": {"notes": ["Without the coupling, neither edge is a threefold level that lies clear of the other bands, so no split-off energy is given.", "The remaining notes are on the crystal's structure and ground state.", "Another structure of this formula, one built by analogy with a form of BiGaO₃, in space group Pcca, lies 21 meV per atom below the crystal.", "Another structure of this formula, a measured one (COD 4002369) in space group R3c, lies 14 meV per atom below the crystal.", "Without spin–orbit coupling, a wide gap in r²SCAN of an oxide of Bi is typically within about 10% of the measured edge of absorption."]}, "run_times": {"this_property": ["r²SCAN+SOC single point with band energies (20 atoms, 48 k-points, with a search for the band edges over many further k-points): 17 s on 16 vCPUs (AMD EPYC)."]}}